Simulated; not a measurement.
{"formula": "Pd2CuGe", "space_group": "Cmcm", "property": "optical response and colour of a metal", "method": {"name": "r²SCAN", "program": "dft", "known_error": "In our tests on 21 metals, its reflectance near 633 nm missed the measured one by 4 percentage points in the median, but by 19 to 28 in copper, TiN and AuAl₂, and in an earlier test by 38 in VN."}, "notes": ["The spectrum is that of independent particles, without local fields or spin–orbit coupling. The free electrons' damping isn't calculated, but taken as 0.1 eV. The transitions between bands are smeared by 0.1 eV, and their lifetimes, which would smooth peaks and dips, are left out.", "A reflectance is a flat surface's at normal incidence, and the colour is that of its mirror reflection in daylight. They and ε are means over polarisations. The film is free-standing and has that mean ε, and the sunlight is AM1.5G. The sphere is far smaller than the wavelength, and a value for a range is a mean over photon energy.", "r²SCAN puts the filled d bands of Cu too high, so any transitions from them begin too low, in a true metal by some tenths of an eV.", "The lowest plasmon is taken as the first energy at which ε₁ rises through zero with an ε₂ under 2, or under 5 if that zero is sharp. The strongest peak of energy loss can lie far higher. Over 8 eV ε₁ often grazes zero, so the plasmon can be many eV wide, and another zero could have counted. Its energy hasn't been tested against measurement."], "values": {"unscreened_plasma_energy_of_free_electrons_eV": 5.52, "least_unscreened_plasma_energy_over_polarisations_eV": 5.37, "polarisation_of_plasmon_and_onset": "none, as they are those of the mean ε", "lowest_plasmon_eV": 14.75, "interband_onset_eV": null, "reflectance_percent": {"450 nm": 49, "550 nm": 54, "633 nm": 55, "650 nm": 55}, "permittivity_at_633_nm": {"ε1": -3.6, "ε2": 16}, "interband_ε2": {"0.5 eV": 71, "0.75 eV": 28, "1 eV": 24, "1.25 eV": 23, "1.5 eV": 16, "2 eV": 16, "3 eV": 11, "5 eV": 6.7}, "plasmonic_quality_−ε1/ε2_at_633_nm": 0.22, "colour_CIELAB": {"L*": 78, "a*": -1, "b*": 5, "C*": 5}, "sunlight_absorbed_by_an_opaque_piece_percent": 37, "daylight_through_a_10_nm_film_percent": 29, "width_of_hyperbolic_range_eV": 0.0, "absorption_of_a_small_sphere_in_water_um2_per_um3": {"400 to 700 nm": 20, "700 to 1350 nm": 6.3}, "mean_interband_ε2_from_800_to_2500_nm": 27}, "structure": {"cell": {"a": 7.085, "b": 8.04, "c": 3.952}, "sites": [["Pd", "8g", 0.2119, 0.1225, 0.25], ["Cu", "4c", 0, 0.4043, 0.25], ["Ge", "4c", 0, 0.8111, 0.25]], "relaxed_in": "r²SCAN", "starting_structure": "a calculated one from the Alexandria database"}, "ground_state": {"method": "r²SCAN", "program": "dft", "energy_above_hull_meV_per_atom": 75, "magnetic_order": "none"}, "notes_on_the_results": {"notes": ["The free electrons' plasma energy is 5.52 eV (5.4 along a, 5.4 along b and 5.8 along c). The mean ε₁ first rises through zero at 4.20 eV, but with an ε₂ of 7.0 that is too damped to count as a plasmon. The lowest zero that is sharp, or has little loss, is the plasmon at 14.75 eV.", "The mean ε₂ of the transitions between bands is already over 1 at 0.3 eV, the lowest energy that is looked at, so no onset is given. A clear window, in which it stays under 1 just above the plasmon, is looked for only where the plasmon lies under 5 eV.", "At 633 nm, depending on the polarisation, it reflects 60% along a, 52% along b and 53% along c, a contrast of 8 points.", "The absorption of a small sphere of it in water has no strong, clear peak between 0.5 and 5 eV, but rises to 56 μm² per μm³ by 5 eV. The sphere's plasmon needs ε₁ near −3.5 and a small ε₂.", "From 2.84 eV to 4.86 eV, ε₁ is negative for one polarisation and positive for another, and that is the widest of several such stretches. But to count as hyperbolic it has to be larger in size than ε₂ in both, and no such range is 0.05 eV wide. Within that stretch it comes nearest at 4.30 eV, where ε is −0.79 + 6.7i along a, 0.65 + 6.5i along b and 0.95 + 7.9i along c."]}, "run_times": {"this_property": ["r²SCAN single point with independent-particle optics (8 atoms, 512 k-points, 128 bands, k·p interpolation between the k-points): 2.1 min on 4 vCPUs (AMD EPYC)."]}}